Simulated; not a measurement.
{"formula": "Sc2MgN", "space_group": "Cmcm", "property": "magnetic moments under pressure", "method": {"name": "r²SCAN, from cells of slightly less and more volume with the shape and atoms relaxed, at 0 K", "program": "dft", "known_error": "In our tests of r²SCAN on three strongly magnetic metals, the net moment's fall with pressure was within 12% of the measured one in two of them, but three times too small in YFe₂, and in 29 crystals whose d ln m/d ln V was 1 or more, another meta-GGA found no magnetic order in half, and typically differed by a factor of two in the rest."}, "caution": "Some of these results are doubtful; see the notes after them.", "structure": {"cell": {"a": 3.203, "b": 18.86, "c": 4.596}, "sites": [["Sc", "4c", 0, 0.125, 0.25], ["Sc", "4c", 0, 0.2862, 0.25], ["Mg", "4c", 0, 0.4569, 0.25], ["N", "4c", 0, 0.7051, 0.25]], "relaxed_in": "r²SCAN", "starting_structure": "a calculated one from the Alexandria database"}, "values": {"log_moment_slope_with_log_volume": 4.53, "hydrostatic_bulk_modulus_GPa": 77.1}, "ground_state": {"method": "r²SCAN", "program": "dft", "energy_above_hull_meV_per_atom": 59, "magnetic_order": "ferromagnetic", "kind_of_order_is_decided_in_this_method": false}, "notes_on_the_results": {"notes": ["With 2% less and more volume (steps of 0.02 in ln V), and the shape and atoms relaxed, in the same magnetic order, the pressure changes by +1.63 and −1.46 GPa, which is a bulk modulus of 77.1 GPa. Each 1% of volume changes a by 0.28%, b by 0.56% and c by 0.16%.", "The integral of the spin density's size, which is 0.14 μB per atom, changes by −10.14% when squeezed and by +7.97% when stretched, so d ln m/d ln V is 4.53. The net moment changes by −0.052 and +0.040 μB per formula unit.", "Its elastic constants didn't settle whether the structure is mechanically stable, and these results are for it with its symmetry kept.", "The remaining notes are on the crystal's structure and ground state.", "The magnetic order is undecided, since the lowest states are too close to rank with confidence. DFT often gives a metal weak moments that the real one lacks, so this one's may not be real."]}, "run_times": {"this_property": ["r²SCAN relaxation in a fixed cell, 8 runs (8 atoms, 640 k-points, spin-polarised): from 15 s (1 step) to 46 s (4 steps) on 16 vCPUs (AMD EPYC), summing to 3.9 min."]}}